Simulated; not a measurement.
{"formula": "NiPdIn2", "space_group": "Fm-3m", "property": "relaxed structure and formation energy", "method": {"name": "r²SCAN", "program": "dft", "known_error": "On alloys and other crystals with few anions or none in our tests, it missed measured formation enthalpies by 0.05 eV per atom and volumes by 1.5% on average. Its competing phases and elements may have used any of our builds. Put on one zero, their energies agreed within 0.13 meV per atom in nine of ten, but about one magnetic run in fifty ended in another state."}, "notes": ["A learned potential took the relaxation's first steps, and DFT finished it. No distortion of lower symmetry was looked for, except any that an order of spins or orbitals brings, so the crystal may be unstable against one.", "The hull is built from a list of measured and predicted phases of these elements, in the same method. Most of those were relaxed by a learned potential and then loosely by DFT, which in a few left the potential's cell as it was.", "In our tests the cohesive energies of 22 transition metals missed by 0.4 eV per atom on average, and a compound carries its elements' errors in proportion.", "The states at the Fermi level are averaged over about 0.1 eV.", "Our list of phases has no other structure of this formula, so none was compared."], "values": {"formation_energy_eV_per_atom": -0.31, "energy_above_hull_meV_per_atom": 93, "cohesive_energy_eV_per_atom": 3.7, "band_gap_eV": 0.0, "states_at_fermi_level_per_eV_per_atom": 0.37, "unenhanced_sommerfeld_coefficient_mJ_per_K2_per_mol_of_atoms": 0.87, "density_g_per_cm3": 10.01, "volume_Å3_per_atom": 16.37, "magnetic_order": "none", "dimensions_of_bonding": 3, "is_polar": false, "nearest_neighbours_Å": {"Ni–In": 2.77, "Pd–In": 2.77}, "neighbours": {"Ni": "8 In at 2.77 Å and 6 Pd at 3.20 Å", "Pd": "8 In at 2.77 Å and 6 Ni at 3.20 Å", "In": "4 Ni at 2.77 Å, 4 Pd at 2.77 Å and 6 In at 3.20 Å"}, "lowest_mixture_of_other_formulas": [{"formula": "Pd2In3", "space_group": "P-3m1", "share_of_atoms": 0.625, "formation_energy_eV_per_atom": -0.556, "structure_is_from": "the Materials Project"}, {"formula": "NiIn", "space_group": "P6/mmm", "share_of_atoms": 0.25, "formation_energy_eV_per_atom": -0.222, "structure_is_from": "the Materials Project"}, {"formula": "Ni", "share_of_atoms": 0.125}], "energy_above_that_mixture_meV_per_atom": 93}, "structure": {"cell": {"a": 6.399}, "sites": [["Ni", "4a", 0, 0, 0], ["Pd", "4b", 0.5, 0.5, 0.5], ["In", "8c", 0.25, 0.25, 0.25]], "relaxed_in": "r²SCAN", "before_relaxation": {"source": "a calculated one from the Alexandria database", "space_group": "Fm-3m", "cell": {"a": 6.477}, "sites": [["Ni", "4a", 0, 0, 0], ["Pd", "4b", 0.5, 0.5, 0.5], ["In", "8c", 0.25, 0.25, 0.25]]}}, "notes_on_the_results": {"notes": ["The formation energy is relative to ferromagnetic fcc Ni, fcc Pd (ferromagnetic in r²SCAN, unlike the real metal; the moments lower that metal by about 10 meV per Pd atom) and tetragonal In.", "No lower state came from starting with parallel or opposed spins."]}, "run_times": {"relaxation_and_ground_state": ["The learned potential PET-OMat, first guess at the structure, which DFT may not use (4 atoms): 12 s on 4 vCPUs (AMD EPYC).", "r²SCAN single point, 7 runs: from 4 s (4 atoms, 8×8×8 k-mesh, light settings) to 14 s (8 atoms, 256 k-points, spin-polarised, light settings) on 4 vCPUs (Intel Xeon), summing to 61 s.", "r²SCAN relaxation, 2 runs (4 atoms): 11 s (8×8×8 k-mesh, 5 steps) and 12 s (15×15×15 k-mesh, 4 steps) on 4 vCPUs (Intel Xeon).", "r²SCAN single point with band energies (4 atoms, 9×9×9 k-mesh, bands at 132 k-points): 8 s on 4 vCPUs (Intel Xeon).", "Together these used 6.9 vCPU-minutes."]}}